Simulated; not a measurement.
{"material": "amorphous C₅₂H₄₈ at 1.579 g/cm³", "family": "covalent amorphous films", "design": {"base": "C", "second": "H", "second_percent": 48, "third": null, "third_percent": 0, "fourth": null, "fourth_percent": 0, "packing": 69}, "nominal_atomic_percent": {"C": 52.0, "H": 48.0}, "method": "One cell of this glass, which learned potentials quenched from the melt and DFT then relaxed. One cell's values scatter about the glass's. Springs hindered gas molecules from forming while it was hot, and where there is Si they also hinder any O from bonding to C or H. The density is an input. So fast a quench leaves far more dangling bonds than a real film has, and the composition may really crystallise or unmix. VASP then calculated the cells in r²SCAN+rVV10 at one k-point, without spin. A cell counts as relaxed if no force is over 0.15 eV/Å. A learned potential proposes how the ions follow a strain or a field, and directions in which it slides are pinned. That can leave one cell's modulus a fifth too high. The moduli are Voigt's averages, an upper bound. Neighbours are counted within 0.4 Å of the sum of their covalent radii but not across four-membered rings, and their means are over the atoms other than hydrogen. The mean bond length averages each kind of bond's median, and leaves out bonds to hydrogen. The formation energy is from the elements' crystals and molecules, whose runs had their own cutoff and k-meshes, with no correction. The electrons' responses are plain r²SCAN's. The spectrum is of independent electrons on a finer mesh, with the empty bands raised by HSE06's shift. The index is at 633 nm, from ε∞ in a finite field, with that spectrum's dispersion. A defect's absorption can pull a cell's index below √ε∞.", "check_against_measurements": {"summary": "Against measurements on deposited films, at their measured densities, this method's mean error, and its root-mean-square error in a change, were: Young's modulus 15% high and 31% (9 cases, and 4 with no value); index 31% high and 76% (10 cases, and 7 with no value); dielectric constant κ 4% low and 23% (13 cases, and 1 with no value). Over amorphous materials of all sorts, they were 1% high and 2% for 50 bond lengths, and 1% high and 13% for 53 coordination numbers. The index did no better than predicting no change. No formation energy or thermal conductivity was compared.", "properties": {"Young's modulus": {"bar": "missed, with an error in a change of 31%, against a bar of 22% and 143% for predicting no change", "least_change_taken_as_resolved": "37%"}, "dielectric constant κ": {"bar": "missed, with an error in a change of 23%, against a bar of 15% and 40% for predicting no change", "least_change_taken_as_resolved": "27%"}, "mean bond length": {"bar": "missed, with an error in a change of 2.7% among films, against a bar of 2% and 22% for predicting no change", "least_change_taken_as_resolved": "4%"}, "mean coordination number": {"bar": "missed, with an error in a change of 13% (15% among films), against a bar of 10% and 69% for predicting no change", "least_change_taken_as_resolved": "17%"}}, "failed": {"refractive index": "an error in a change of 76%, against a bar of 3.5% and 18% for predicting no change"}}, "atoms_in_the_cell": {"C": 78, "H": 72}, "density_g_per_cm3": 1.579, "youngs_modulus_gpa": 54.958, "mean_coordination": 3.41, "mean_bond_length_angstrom": 1.463, "formation_energy_ev_per_atom": 0.081, "pressure_gpa": 4.969, "bulk_modulus_gpa": 54.559, "shear_modulus_gpa": 20.628, "hse06_gap_between_levels_at_gamma_ev": 0.337, "failures": ["It gave no response to a field. Its gap in r²SCAN is under 0.25 eV, which is too narrow for a finite field."], "structure_from_the_learned_potential": {"cubic_cell_side_angstrom": 10.201, "positions_angstrom": {"C": [[8.486, 5.445, 5.211], [7.632, 7.921, 4.965], [7.182, 4.247, 7.368], [4.135, 5.508, 6.854], [0.681, 6.685, 0.357], [4.403, 6.884, 7.19], [8.174, 7.903, 6.383], [3.307, 5.186, 1.716], [0.722, 5.365, 1.155], [1.568, 6.688, 9.394], [9.372, 3.655, 8.408], [3.293, 0.335, 0.459], [2.195, 9.669, 2.519], [6.515, 1.924, 6.179], [7.202, 6.229, 1.031], [8.586, 4.302, 7.33], [0.853, 10.087, 1.972], [1.474, 6.235, 3.309], [7.622, 8.848, 7.424], [6.549, 6.865, 4.718], [1.113, 6.888, 8.155], [8.176, 8.494, 3.867], [3.652, 4.729, 0.316], [1.169, 3.155, 6.946], [4.611, 9.341, 3.932], [9.044, 4.272, 2.499], [7.254, 9.056, 9.787], [2.077, 6.307, 4.53], [9.831, 9.697, 2.469], [7.121, 5.608, 5.344], [4.723, 9.8, 2.481], [2.073, 6.596, 7.025], [3.205, 9.365, 9.637], [0.387, 7.735, 5.608], [0.9, 0.882, 0.939], [8.193, 0.074, 7.551], [9.976, 7.369, 7.921], [0.642, 3.73, 8.222], [2.775, 5.211, 6.927], [2.603, 9.81, 8.311], [9.846, 3.248, 3.026], [5.316, 2.132, 2.148], [6.669, 0.101, 9.416], [2.752, 1.896, 5.094], [9.202, 4.859, 6.223], [8.744, 0.744, 6.322], [9.044, 7.498, 9.016], [9.435, 2.277, 3.904], [1.829, 5.374, 2.19], [6.473, 4.875, 6.349], [2.362, 3.927, 6.494], [3.233, 3.15, 5.738], [7.766, 1.545, 5.563], [1.516, 6.91, 5.682], [9.62, 7.718, 6.633], [4.589, 3.437, 5.747], [4.366, 6.037, 2.339], [5.271, 2.578, 8.311], [3.26, 7.573, 7.184], [3.156, 9.05, 7.111], [3.419, 10.052, 1.825], [9.515, 8.981, 3.669], [6.559, 3.339, 8.379], [9.497, 5.253, 1.65], [6.426, 1.887, 7.677], [9.843, 1.564, 0.525], [8.675, 6.191, 0.949], [2.646, 4.136, 2.515], [7.887, 8.318, 8.81], [8.154, 2.251, 4.461], [7.077, 0.742, 8.28], [6.985, 3.432, 9.825], [5.809, 0.722, 2.393], [0.328, 8.551, 4.471], [5.038, 4.632, 6.309], [5.571, 2.448, 5.364], [2.078, 1.202, 0.358], [9.437, 6.896, 0.034]], "H": [[5.6, 9.107, 4.31], [7.995, 4.294, 2.762], [0.07, 4.919, 6.147], [7.764, 6.965, 6.784], [2.605, 6.436, 9.524], [4.228, 10.137, 4.562], [8.968, 10.018, 1.903], [1.703, 1.964, 4.825], [0.407, 3.071, 6.172], [6.86, 7.051, 1.66], [2.907, 3.998, 3.554], [2.546, 9.299, 6.238], [2.881, 1.027, 5.741], [5.223, 5.418, 2.606], [5.16, 8.955, 1.915], [7.602, 8.408, 2.948], [5.664, 2.228, 4.321], [9.171, 4.152, 9.351], [7.699, 4.214, 10.004], [4.962, 2.262, 1.133], [5.939, 0.565, 10.054], [1.147, 3.249, 9.055], [9.042, 10.173, 8.236], [9.362, 1.021, 9.911], [2.292, 10.016, 3.556], [5.0, 2.207, 9.286], [9.128, 1.649, 1.334], [2.975, 5.734, 4.696], [9.236, 0.012, 5.684], [3.318, 1.704, 4.186], [6.546, 8.936, 7.262], [10.053, 2.567, 0.183], [0.922, 4.771, 8.29], [4.166, 9.427, 6.914], [0.969, 7.485, 1.059], [2.802, 4.38, 9.935], [3.975, 8.465, 4.059], [4.492, 2.414, 2.796], [10.152, 1.527, 4.209], [9.026, 2.627, 8.527], [2.83, 0.666, 8.14], [4.418, 2.854, 7.724], [5.389, 7.309, 7.281], [6.357, 0.68, 3.334], [4.701, 6.799, 1.634], [0.666, 3.2, 2.694], [9.551, 1.411, 6.637], [4.038, 6.535, 3.241], [9.015, 5.943, 4.414], [4.326, 3.883, 0.398], [7.313, 8.774, 0.627], [2.411, 3.225, 1.975], [6.553, 0.471, 1.64], [5.583, 7.089, 5.168], [0.894, 4.543, 0.454], [2.15, 2.042, 9.882], [2.228, 8.566, 2.642], [1.513, 9.727, 8.36], [6.126, 2.847, 2.294], [6.113, 3.688, 0.211], [7.387, 2.501, 0.023], [1.318, 8.752, 4.13], [4.204, 8.943, 9.495], [4.173, 5.489, 9.934], [2.585, 8.581, 10.062], [6.387, 6.783, 3.647], [4.16, 0.912, 0.154], [0.538, 6.759, 3.177], [6.806, 5.32, 1.463], [6.746, 6.37, 0.051], [1.503, 2.129, 7.122], [7.462, 2.993, 4.095]]}}, "structure_relaxed_by_dft": {"cubic_cell_side_angstrom": 10.201, "positions_angstrom": {"C": [[8.504, 5.458, 5.212], [7.618, 7.922, 4.978], [7.184, 4.258, 7.369], [4.146, 5.503, 6.836], [0.7, 6.705, 0.365], [4.428, 6.872, 7.187], [8.177, 7.913, 6.394], [3.336, 5.167, 1.708], [0.747, 5.369, 1.148], [1.596, 6.717, 9.411], [9.378, 3.664, 8.416], [3.276, 0.38, 0.465], [2.177, 9.681, 2.518], [6.496, 1.939, 6.174], [7.215, 6.226, 1.041], [8.591, 4.32, 7.34], [0.831, 10.066, 1.951], [1.523, 6.261, 3.296], [7.626, 8.874, 7.424], [6.541, 6.855, 4.713], [1.133, 6.908, 8.173], [8.129, 8.524, 3.882], [3.687, 4.724, 0.304], [1.165, 3.155, 6.95], [4.592, 9.334, 3.948], [9.061, 4.268, 2.492], [7.268, 9.085, 9.81], [2.119, 6.344, 4.531], [9.812, 9.695, 2.461], [7.132, 5.596, 5.319], [4.713, 9.792, 2.495], [2.091, 6.606, 7.038], [3.246, 9.384, 9.663], [0.385, 7.727, 5.604], [0.857, 0.851, 0.901], [8.167, 0.086, 7.548], [9.987, 7.385, 7.937], [0.649, 3.752, 8.226], [2.781, 5.213, 6.923], [2.614, 9.799, 8.336], [9.849, 3.221, 3.011], [5.346, 2.105, 2.142], [6.619, 0.104, 9.417], [2.74, 1.888, 5.093], [9.215, 4.871, 6.229], [8.735, 0.76, 6.33], [9.053, 7.509, 9.016], [9.426, 2.266, 3.902], [1.859, 5.381, 2.175], [6.484, 4.871, 6.334], [2.356, 3.929, 6.483], [3.226, 3.155, 5.721], [7.758, 1.585, 5.584], [1.541, 6.927, 5.682], [9.638, 7.739, 6.639], [4.582, 3.449, 5.693], [4.395, 6.008, 2.347], [5.238, 2.612, 8.306], [3.285, 7.57, 7.193], [3.182, 9.049, 7.133], [3.399, 10.115, 1.854], [9.483, 8.978, 3.66], [6.55, 3.356, 8.377], [9.515, 5.245, 1.645], [6.388, 1.91, 7.675], [9.787, 1.512, 0.487], [8.692, 6.185, 0.948], [2.652, 4.127, 2.509], [7.898, 8.346, 8.831], [8.151, 2.291, 4.483], [7.024, 0.749, 8.283], [6.985, 3.443, 9.824], [5.825, 0.687, 2.403], [0.304, 8.492, 4.422], [5.047, 4.63, 6.277], [5.547, 2.43, 5.333], [2.027, 1.195, 0.324], [9.448, 6.888, 0.034]], "H": [[5.58, 9.07, 4.317], [8.017, 4.318, 2.784], [0.087, 4.939, 6.166], [7.781, 6.977, 6.812], [2.631, 6.448, 9.547], [4.242, 10.148, 4.581], [8.948, 10.04, 1.905], [1.698, 1.973, 4.786], [0.392, 3.062, 6.185], [6.879, 7.078, 1.637], [2.907, 3.999, 3.553], [2.573, 9.301, 6.253], [2.826, 1.032, 5.771], [5.238, 5.382, 2.647], [5.093, 8.93, 1.911], [7.538, 8.455, 2.967], [5.665, 2.188, 4.293], [9.178, 4.139, 9.373], [7.701, 4.227, 10.004], [5.045, 2.241, 1.109], [5.839, 0.53, 10.029], [1.162, 3.29, 9.069], [9.006, 0.009, 8.258], [9.283, 0.923, 9.915], [2.246, 9.978, 3.574], [4.972, 2.232, 9.285], [9.089, 1.64, 1.311], [3.027, 5.775, 4.692], [9.202, 0.018, 5.677], [3.337, 1.663, 4.209], [6.539, 8.938, 7.271], [9.996, 2.498, 0.094], [0.916, 4.799, 8.28], [4.191, 9.435, 6.941], [0.978, 7.502, 1.082], [2.834, 4.38, 9.92], [3.928, 8.477, 4.085], [4.486, 2.379, 2.753], [10.118, 1.485, 4.196], [9.033, 2.629, 8.512], [2.812, 0.661, 8.152], [4.372, 2.899, 7.738], [5.424, 7.281, 7.301], [6.372, 0.651, 3.35], [4.757, 6.759, 1.639], [0.663, 3.144, 2.656], [9.563, 1.403, 6.648], [4.049, 6.529, 3.234], [9.036, 5.978, 4.427], [4.368, 3.879, 0.385], [7.386, 8.839, 0.66], [2.397, 3.216, 1.972], [6.565, 0.423, 1.646], [5.573, 7.063, 5.175], [0.925, 4.553, 0.439], [2.065, 2.01, 9.812], [2.24, 8.554, 2.587], [1.526, 9.688, 8.389], [6.148, 2.824, 2.333], [6.124, 3.695, 0.23], [7.394, 2.501, 10.199], [1.283, 8.631, 4.031], [4.27, 9.016, 9.52], [4.207, 5.497, 9.93], [2.666, 8.573, 10.107], [6.377, 6.804, 3.638], [4.133, 0.982, 0.176], [0.545, 6.716, 3.182], [6.824, 5.328, 1.508], [6.753, 6.335, 0.054], [1.493, 2.125, 7.138], [7.476, 3.062, 4.139]]}}, "run_times": ["melt and quenches on learned NEPs in LAMMPS, and an anneal on PET-MAD-S 1.6, 6 runs (150 atoms): 10,381 to 11,897 s each on 4 vCPUs (AMD EPYC).", "r²SCAN+rVV10 relaxation in VASP, 4 runs (150 atoms): 727 to 1,839 s each on 16 vCPUs (AMD EPYC).", "r²SCAN response to a field in VASP, with no result, 2 runs: 76 to 4,285 s each on 16 vCPUs (AMD EPYC).", "r²SCAN+rVV10 elastic constants in VASP, 4 runs (150 atoms): 850 to 1,209 s each on 16 vCPUs (AMD EPYC).", "HSE06 levels in VASP, 3 runs (150 atoms): 93 to 821 s each on 16 vCPUs (AMD EPYC).", "r²SCAN optical spectrum in VASP, 3 runs (150 atoms): 377 to 504 s each on 16 vCPUs (AMD EPYC).", "r²SCAN response to a field in VASP (150 atoms): 1,776 s on 16 vCPUs (AMD EPYC).", "r²SCAN+rVV10 force constants in VASP (150 atoms): 692 s on 16 vCPUs (Intel Xeon)."]}